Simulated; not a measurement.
{"formula": "Ag3In", "space_group": "Pm-3m", "property": "Seebeck coefficient against doping and temperature", "of": {"carriers": "holes"}, "method": {"name": "Boltzmann equation at a constant relaxation time, on r²SCAN's bands with spin–orbit coupling", "program": "The DFT code and BoltzTraP2 26.3.1", "known_error": "In our tests on six undoped semimetals at 300 K, it had the wrong sign in four, and missed the measured coefficients by 9 to 177 μV/K. In later tests with the DFT code on ScAs and WSi₂, whose bands overlap by over 1 eV, it had the right signs, and missed their small coefficients by up to 7 μV/K. Our only test on a doped crystal whose bands overlap by over 0.1 eV in r²SCAN was Cu₃SbSe₄, which is really a semiconductor, and there it missed measured coefficients by up to 340 μV/K."}, "notes": ["Each mass is that of one parabolic band with as many holes and the same conductivity or Seebeck coefficient. Those are of the holes alone, and count the undoped crystal's own among them. The Seebeck mass is null where no such band was found.", "While one sign of carrier conducts, the coefficient depends on how the relaxation time changes with energy, and not on its length. The second set of values has scattering in proportion to the density of states, which in doped crystals missed measurements by more, nearly always falling short, and sometimes had the wrong sign. Among undoped semimetals it had the measured sign in CoSi, NbP, NbAs, TaAs and ScAs, but on r²SCAN's bands not in Fe₂VAl.", "Doping only moves the Fermi level in the static crystal's bands, which is crude at 10²¹ per cm³. Phonon drag and polarons are left out, and whether the crystal can be so doped or so heated isn't calculated.", "The remaining notes are on the crystal's structure and ground state.", "A real form can lie above another if it is made at high pressure or temperature. DFT can also misrank two forms, as r²SCAN puts rutile above anatase, and hcp Co above bcc."], "caution": "Some of these results are doubtful; see the notes after them.", "values": {"seebeck_coefficient_microvolt_per_K": null}, "structure": {"cell": {"a": 4.186}, "sites": [["Ag", "3c", 0, 0.5, 0.5], ["In", "1a", 0, 0, 0]], "relaxed_in": "r²SCAN", "starting_structure": "a measured one from the Crystallography Open Database"}, "ground_state": {"method": "r²SCAN", "program": "dft", "energy_above_hull_meV_per_atom": 13, "magnetic_order": "none"}, "notes_on_the_results": {"notes": ["The interpolation misses further points by about 20 meV, which is more than our check allows. So the figures are only a guide, and aren't counted as this crystal's values.", "The undoped crystal's own electrons and holes change the coefficient by 10 μV/K or more up to 10²¹ per cm³ at 300 K, up to 10²¹ at 600 K and up to 10²¹ at 900 K, and the second set's often at heavier doping and lower temperature too. Those values, of which some even have their sign reversed, hang on the overlap, and on giving electrons and holes the same relaxation time. r²SCAN can close a real gap.", "The bands have an overlap of 4.99 eV, against an overlap of 5.22 eV without spin–orbit coupling. A narrow gap or an overlap can change much with the method, and these results with it.", "Within 0.3 eV of their top, the valence bands have maxima at X (3 valleys). Valleys with a barrier of under 15 meV between them count as one.", "BoltzTraP2 interpolated the bands from 657 k-points that symmetry leaves distinct, and misses further points in and around the overlap by about 20 meV.", "If the real crystal has a gap, even HSE06 may leave it too narrow or closed, since the structure was relaxed without one, which can move the bonds that set it.", "The undoped values hang on the overlap, and the coefficient above all on the assumption that electrons and holes have the same relaxation time.", "No doping that was calculated gives the coefficient the carriers' own sign, so they have no power factor.", "The remaining notes are on the crystal's structure and ground state.", "The crystal lies 13 meV per atom above another structure of this formula, one built by analogy with a form of Au₃In, in space group Pmmn."]}, "run_times": {"this_property": ["r²SCAN+SOC single point with band energies (4 atoms, 686 k-points, bands at 28 k-points): 25 s on 4 vCPUs (Intel Xeon).", "r²SCAN+SOC single point with band energies, 3 runs (4 atoms, 686 k-points): from 9 s (bands at 142 k-points) to 14 s (bands at 253 k-points) on 16 vCPUs (AMD EPYC), summing to 36 s.", "BoltzTraP2, band interpolation and Boltzmann transport (4 atoms, 8 bands, 657 irreducible k-points): 23 s on 4 vCPUs (Intel Xeon).", "BoltzTraP2, band interpolation and search for valleys (4 atoms, 8 bands, 657 irreducible k-points): 20 s on 4 vCPUs (Intel Xeon).", "Together these used 14 vCPU-minutes."]}}